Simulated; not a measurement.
{"formula": "Zn3SeS2", "space_group": "Cc", "property": "surface energy and band edges", "of": {"face": "(0 1 0)", "termination": "Zn2SeS, with Zn2S2 at 1.92 Å beneath it as cut"}, "method": {"name": "r²SCAN on a slab, with HSE06 for the band edges that are marked so", "program": "dft", "known_error": "In our tests on ten faces, ionisation energies were on average 0.4 eV off in HSE06 and 0.8 in r²SCAN, and up to 1.1 and 1.7 too low (MgO), and seven faces' affinities 0.3 and 0.4 eV off on average, and up to 0.9 and 1.2; the surface energy is untested."}, "notes": ["The cut breaks 4.7 Zn–S (2.34 Å) and 4.7 Zn–Se (2.44 Å) bonds per nm², for the two new faces together.", "The slab is bare and stoichiometric. A learned potential (PET-OMat) chose its cut and starting positions, from which r²SCAN relaxed it, with its middle held. A reconstruction may have been missed.", "The remaining notes are on the crystal's structure and ground state.", "The gap in r²SCAN is typically 20 to 30% too narrow, by our tests."], "values": {"surface_energy_J_per_m2": 0.48, "ionisation_energy_eV": 6.15, "electron_affinity_eV": 3.78, "ionisation_energy_hse06_eV": 6.56, "electron_affinity_hse06_eV": 3.57, "gap_at_face_eV": 2.37, "tensile_surface_stress_averaged_over_directions_N_per_m": 0.3, "outer_atoms_move_out_from_slab_middle_A": {"Zn": -0.45, "Se": 0.19, "S": 0.08}}, "structure": {"cell": {"a": 6.712, "b": 11.63, "c": 6.71, "beta": 109.46}, "sites": [["Zn", "4a", 0, 0.0828, 0], ["Zn", "4a", 0.0152, 0.2437, 0.5009], ["Zn", "4a", 0.0183, 0.4102, 0.0132], ["Se", "4a", 0.386, 0.0848, 0.1288], ["S", "4a", 0.3857, 0.2524, 0.6301], ["S", "4a", 0.3865, 0.417, 0.1297]], "relaxed_in": "r²SCAN", "starting_structure": "a calculated one from the Alexandria database", "slab": {"atoms": 36, "thickness_A": 17.4, "surface_cell": {"a": 6.71, "b": 6.71, "gamma": 109.5}}}, "ground_state": {"method": "r²SCAN", "program": "dft", "energy_above_hull_meV_per_atom": 6, "magnetic_order": "none"}, "run_times": {"this_property": ["The learned potential PET-OMat, first guess at the structure, which DFT may not use (12 atoms): 11 s on 4 vCPUs (AMD EPYC).", "The learned potential PET-OMat, screening and relaxations of candidate slabs, 3 runs (at most 128 atoms): from 59 s (1 face) to 4.8 min (15 faces) on 16 vCPUs (AMD EPYC), summing to 7.4 min.", "r²SCAN relaxation in a fixed cell, 2 runs (cell with vacuum, 3 steps): 30 s (24 atoms, 9 k-points) and 2.2 min (72 atoms, 4 k-points) on 4 vCPUs.", "r²SCAN relaxation in a fixed cell (72 atoms, 4 k-points, cell with vacuum, 4 steps): 55 s on 16 vCPUs (AMD EPYC).", "r²SCAN single point, 5 runs: from 11 s (12 atoms, 52 k-points) to 1.8 min (72 atoms, 4 k-points, cell with vacuum) on 4 vCPUs (Intel Xeon), summing to 2.9 min.", "r²SCAN single point (72 atoms, 4 k-points, cell with vacuum): 34 s on 16 vCPUs (AMD EPYC).", "r²SCAN relaxation in a fixed cell, 3 runs (cell with vacuum, 4 steps): from 20 s (36 atoms, 9 k-points) to 96 s (108 atoms, 4 k-points) on 16 vCPUs (AMD EPYC), summing to 3.5 min.", "r²SCAN single point, 2 runs (cell with vacuum): 16 s (24 atoms, 4 k-points) and 50 s (36 atoms, 9 k-points) on 4 vCPUs (AMD EPYC).", "r²SCAN single point, 6 runs (4 k-points, cell with vacuum): from 33 s (72 atoms) to 74 s (108 atoms) on 16 vCPUs (AMD EPYC), summing to 5.2 min.", "r²SCAN single point with band energies, 3 runs (cell with vacuum): from 35 s (36 atoms, 9 k-points, bands at 20 k-points) to 3.8 min (108 atoms, 4 k-points, bands at 14 k-points) on 16 vCPUs (AMD EPYC), summing to 7.8 min.", "r²SCAN single point with band energies, 2 runs (12 atoms, bands at 1 k-point): 10 s (3×3×3 k-mesh) and 12 s (36 k-points) on 4 vCPUs (AMD EPYC).", "HSE06 single point with band energies (12 atoms, 36 k-points, bands at 1 k-point): 15 s on 16 vCPUs (AMD EPYC).", "HSE06 single point, 3 runs (4 k-points, cell with vacuum): from 35 s (24 atoms) to 4.3 min (72 atoms) on 16 vCPUs (AMD EPYC), summing to 8.6 min.", "Together these used 9.6 vCPU-hours.", "These runs were for 3 cuts of its faces together."]}}